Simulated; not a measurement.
{"formula": "Y4Ni3In16", "space_group": "P4/mmm", "property": "optical response and colour of a metal", "method": {"name": "r²SCAN", "program": "dft", "known_error": "In our tests on 21 metals, its reflectance near 633 nm missed the measured one by 4 percentage points in the median, but by 19 to 28 in copper, TiN and AuAl₂, and in an earlier test by 38 in VN."}, "notes": ["The spectrum is that of independent particles, without local fields or spin–orbit coupling. The free electrons' damping isn't calculated, but taken as 0.1 eV. The transitions between bands are smeared by 0.1 eV, and their lifetimes, which would smooth peaks and dips, are left out.", "A reflectance is a flat surface's at normal incidence, and the colour is that of its mirror reflection in daylight. They and ε are means over polarisations. The film is free-standing and has that mean ε, and the sunlight is AM1.5G. The sphere is far smaller than the wavelength, and a value for a range is a mean over photon energy.", "The lowest plasmon is taken as the first energy at which ε₁ rises through zero with an ε₂ under 2, or under 5 if that zero is sharp. The strongest peak of energy loss can lie far higher. Over 8 eV ε₁ often grazes zero, so the plasmon can be many eV wide, and another zero could have counted. Its energy hasn't been tested against measurement."], "values": {"unscreened_plasma_energy_of_free_electrons_eV": 3.47, "least_unscreened_plasma_energy_over_polarisations_eV": 2.41, "polarisation_of_plasmon_and_onset": "across c", "lowest_plasmon_eV": 12.35, "interband_onset_eV": null, "reflectance_percent": {"450 nm": 63, "550 nm": 65, "633 nm": 63, "650 nm": 63}, "permittivity_at_633_nm": {"ε1": -4.2, "ε2": 32}, "interband_ε2": {"0.5 eV": 82, "0.75 eV": 59, "1 eV": 42, "1.25 eV": 39, "1.5 eV": 36, "2 eV": 31, "3 eV": 15, "5 eV": 6.7}, "plasmonic_quality_−ε1/ε2_at_633_nm": 0.13, "colour_CIELAB": {"L*": 84, "a*": -1, "b*": 1, "C*": 1}, "sunlight_absorbed_by_an_opaque_piece_percent": 35, "daylight_through_a_10_nm_film_percent": 15, "width_of_hyperbolic_range_eV": 0.0, "absorption_of_a_small_sphere_in_water_um2_per_um3": {"400 to 700 nm": 12, "700 to 1350 nm": 3.9}, "mean_interband_ε2_from_800_to_2500_nm": 49}, "structure": {"cell": {"a": 6.561, "c": 12.021}, "sites": [["Y", "4i", 0, 0.5, 0.1932], ["Ni", "1a", 0, 0, 0], ["Ni", "2e", 0, 0.5, 0.5], ["In", "2g", 0, 0, 0.2134], ["In", "2h", 0.5, 0.5, 0.1968], ["In", "4j", 0.2724, 0.2724, 0], ["In", "8r", 0.2528, 0.2528, 0.3804]], "relaxed_in": "r²SCAN", "starting_structure": "a guess, made by putting other elements into a known structure and scaling its cell"}, "ground_state": {"method": "r²SCAN", "program": "dft", "energy_above_hull_meV_per_atom": 29, "magnetic_order": "none"}, "notes_on_the_results": {"notes": ["The free electrons' plasma energy is 3.47 eV (3.9 across c and 2.4 along c). The plasmon is given for light polarised across c, where the crystal conducts best. With the transitions between bands, the lowest plasmon lies at 12.35 eV, where that polarisation's ε₁ rises through zero and ε₂, with the free electrons' part, is 0.29.", "For light polarised across c, the ε₂ of the transitions between bands is already over 1 at 0.3 eV, the lowest energy that is looked at, so no onset is given. A clear window, in which it stays under 1 just above the plasmon, is looked for only where the plasmon lies under 5 eV.", "At 633 nm, depending on the polarisation, it reflects 61% across c and 66% along c, a contrast of 4 points by the unrounded values.", "The absorption of a small sphere of it in water has no strong, clear peak between 0.5 and 5 eV, but rises to 74 μm² per μm³ by 5 eV. The sphere's plasmon needs ε₁ near −3.5 and a small ε₂.", "From 0.55 eV to 1.80 eV, ε₁ is negative for one polarisation and positive for another, and that is the widest of several such stretches. But to count as hyperbolic it has to be larger in size than ε₂ in both, and no such range is 0.05 eV wide. Within that stretch it comes nearest at 0.72 eV, where ε is −25 + 67i across c and 12 + 60i along c."]}, "run_times": {"this_property": ["r²SCAN single point with independent-particle optics (23 atoms, 128 k-points, 336 bands, k·p interpolation between the k-points): 71 s on 16 vCPUs (AMD EPYC)."]}}